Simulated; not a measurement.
{"formula": "La3InTe2", "space_group": "Immm", "property": "surface energy and work function", "of": {"face": "(1 0 3)", "termination": "La3InTe2, with La3InTe2 at 3.25 Å beneath it as cut"}, "method": {"name": "r²SCAN+rVV10 on a slab", "program": "dft", "known_error": "In our r²SCAN tests, work functions were 0.2 eV too low on average and up to 0.7 (37 faces of 16 crystals), and five elements' mean surface energies within 21% of measurement; compounds' are untested."}, "notes": ["The surface stress is rough: in our test on one face of a metal, it went from 0.8 to 1.9 N/m with the mesh and the thickness.", "The cut breaks 6.3 La–Te (3.25 to 3.26 Å) and 3.2 La–In (3.25 Å) bonds per nm², for the two new faces together.", "The slab is bare and stoichiometric. A learned potential (PET-OMat) chose its cut and starting positions, from which r²SCAN+rVV10 relaxed it. A reconstruction may have been missed, and no other thickness was tried.", "The values leave out spin–orbit coupling."], "structure": {"cell": {"a": 4.497, "b": 6.496, "c": 14.111}, "sites": [["La", "2a", 0, 0, 0], ["La", "4i", 0, 0, 0.3338], ["In", "2d", 0.5, 0, 0.5], ["Te", "4j", 0.5, 0, 0.1677]], "relaxed_in": "r²SCAN+rVV10", "starting_structure": "a calculated one from the Alexandria database", "slab": {"atoms": 30, "thickness_A": 16.3, "surface_cell": {"a": 6.5, "b": 10.29, "gamma": 108.4}}}, "values": {"surface_energy_J_per_m2": 0.69, "work_function_eV": 3.28, "tensile_surface_stress_averaged_over_directions_N_per_m": 0.8, "outer_atoms_move_out_from_slab_middle_A": {"La": -0.13, "Te": 0.15, "In": 0.01}}, "ground_state": {"method": "r²SCAN+rVV10", "program": "dft", "energy_above_hull_meV_per_atom": 26, "magnetic_order": "none"}, "run_times": {"this_property": ["The learned potential PET-OMat, first guess at the structure, which DFT may not use (6 atoms): 7 s on 4 vCPUs (Intel Xeon).", "The learned potential PET-OMat, screening and relaxations of candidate slabs, 3 runs (at most 112 atoms): from 33 s (1 face) to 3.8 min (14 faces) on 16 vCPUs, summing to 5.0 min.", "r²SCAN+rVV10 relaxation in a fixed cell, 4 runs (cell with vacuum): from 11 s (12 atoms, 54 k-points, 4 steps) to 2.2 min (36 atoms, 25 k-points, 5 steps) on 16 vCPUs, summing to 4.9 min.", "r²SCAN+rVV10 single point, 7 runs: from 10 s (12 atoms, 117 k-points, cell with vacuum) to 2.4 min (36 atoms, 49 k-points, cell with vacuum) on 16 vCPUs, summing to 7.6 min.", "r²SCAN+rVV10 single point (6 atoms, 1,620 k-points): 86 s on 4 vCPUs (AMD EPYC).", "Together these used 4.8 vCPU-hours.", "These runs were for 4 cuts of its faces together."]}}